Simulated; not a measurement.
{"formula": "MnFe5Rh6", "space_group": "Cmmm", "property": "electric field gradients and quadrupole couplings", "method": {"name": "r²SCAN", "program": "dft", "known_error": "In our tests on 74 crystals, none a known magnet or with a U, 83 quadrupole couplings lay typically 10% from the measured ones, but small ones can be far off, and in four salts with nearly degenerate d orbitals Fe's Mössbauer splittings were mostly 1.6 to 3 times too large."}, "notes": ["The gradients are for atoms at rest. Vzz is the tensor's principal value of largest size. A coupling is the size of eQVzz/h, for the isotope's tabulated quadrupole moment Q (Stone, IAEA, INDC(NDS)-0833, 2021). A site's number counts its element's sites in the structure's order.", "The gradients are those of the magnetic state, whose order, uneven filling of the orbitals or slight distortion can give a site a gradient or an asymmetry that the structure's symmetry forbids. Where it makes a site's atoms differ, the largest is given. An NQR line leaves out the hyperfine field of that order, which would split it.", "The remaining notes are on the crystal's structure and ground state.", "r²SCAN can give a metal moments that are too large, or that the real one lacks, and can choose the wrong order."], "caution": "Some of these results are doubtful; see the notes after them.", "values": {"sites": {"Mn": {"Vzz_1e21_V_per_m2": -0.11, "asymmetry": 0.35, "Vzz_axis": "along a", "isotope": "55Mn", "quadrupole_coupling_size_MHz": 0.863, "highest_NQR_line_MHz": 0.253}, "Fe1": {"Vzz_1e21_V_per_m2": -0.28, "asymmetry": 0.92}, "Fe2": {"Vzz_1e21_V_per_m2": 0.52, "asymmetry": 0.18}, "Fe3": {"Vzz_1e21_V_per_m2": 0.43, "asymmetry": 0.2}, "Rh1": {"Vzz_1e21_V_per_m2": 0.64, "asymmetry": 0.39}, "Rh2": {"Vzz_1e21_V_per_m2": null}}}, "structure": {"cell": {"a": 4.25, "b": 12.752, "c": 6.004}, "sites": [["Mn", "2a", 0, 0, 0], ["Fe", "2d", 0, 0, 0.5], ["Fe", "4i", 0, 0.3345, 0], ["Fe", "4j", 0, 0.3332, 0.5], ["Rh", "4l", 0, 0.5, 0.2544], ["Rh", "8n", 0, 0.1683, 0.252]], "relaxed_in": "r²SCAN", "starting_structure": "a guess, made by putting other elements into another crystal's structure, and relaxing or resizing it with learned potentials"}, "ground_state": {"method": "r²SCAN", "program": "dft", "energy_above_hull_meV_per_atom": 0, "magnetic_order": "ferromagnetic"}, "notes_on_the_results": {"notes": ["In 10²¹ V/m², Vzz comes out as −0.29 (asymmetry 0.56) at Rh2. That isn't given as a value, since it changes much with the k-points.", "At Mn, a coarser mesh of k-points changes the gradient by 23%.", "By Löwdin's projections, Mn's d orbitals hold 5.54 electrons, and dxy + dx²−y² − (dxz + dyz)/2 − dz² is 0.00, with z along the axis of Vzz. These counts move charge from anions to cations, so they compare only between sites with like neighbours, and to about 0.03 electron. A positive imbalance makes Vzz more positive, but uneven p orbitals, which aren't counted, often outweigh it.", "At Fe1, Fe2, Fe3 and Rh1, a coarser mesh of k-points may change the gradient by up to a quarter, or by 0.04 × 10²¹ V/m² where it is small.", "Where the asymmetry is near 1, Vzz's sign and axis say little.", "The remaining notes are on the crystal's structure and ground state.", "The ground state leaves out spin–orbit coupling, which is strong on Rh, and can change or remove the moments, and with them the order and any gap."]}, "run_times": {"this_property": ["r²SCAN single point with electric field gradients, 2 runs (12 atoms, spin-polarised): 43 s (540 k-points) and 79 s (1,152 k-points) on 16 vCPUs (AMD EPYC).", "r²SCAN single point (12 atoms, 540 k-points, spin-polarised): 44 s on 16 vCPUs (AMD EPYC).", "Together these used 44 vCPU-minutes."]}}